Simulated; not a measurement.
{"formula": "Ca2CuO2Br", "space_group": "R-3m", "property": "electric field gradients and quadrupole couplings", "method": {"name": "r²SCAN", "program": "dft", "known_error": "In our tests on 74 crystals, 83 quadrupole couplings of various elements lay typically 10% from the measured ones, and within 25% four times in five, though small ones can be far off."}, "notes": ["The gradients are for atoms at rest. Vzz is the tensor's principal value of largest size. A coupling is the size of eQVzz/h, for the isotope's tabulated quadrupole moment Q (Stone, IAEA, INDC(NDS)-0833, 2021).", "The remaining notes are on the crystal's structure and ground state.", "r²SCAN binds monovalent Cu in oxides too weakly against divalent Cu and the metal, by about 0.1 eV for each Cu atom in our test against measurement. So it makes Cu₂O unstable against CuO and Cu, though the real one is stable.", "r²SCAN puts Cu's and Ag's filled d levels too high, so such a compound's gap is typically 0.8 to 1.5 eV too narrow, and can close."], "structure": {"cell": {"a": 3.772, "c": 27.732}, "sites": [["Ca", "6c", 0, 0, 0.2463], ["Cu", "3a", 0, 0, 0], ["O", "6c", 0, 0, 0.065], ["Br", "3b", 0, 0, 0.5]], "relaxed_in": "r²SCAN", "starting_structure": "a calculated one, made by putting other elements into a structure from the Materials Project or the Crystallography Open Database and relaxing it with the learned potential PET-OMat"}, "values": {"sites": {"Ca": {"Vzz_1e21_V_per_m2": 5.07, "asymmetry": 0.0, "isotope": "43Ca", "quadrupole_coupling_size_MHz": 5.0, "highest_NQR_line_MHz": 1.07}, "Cu": {"Vzz_1e21_V_per_m2": -9.87, "asymmetry": 0.0, "Vzz_axis": "along c (towards a neighbouring O)", "isotope": "63Cu", "quadrupole_coupling_size_MHz": 52.5, "highest_NQR_line_MHz": 26.3}, "O": {"Vzz_1e21_V_per_m2": 5.21, "asymmetry": 0.0, "isotope": "17O", "quadrupole_coupling_size_MHz": 3.23, "highest_NQR_line_MHz": 0.968}, "Br": {"Vzz_1e21_V_per_m2": 8.05, "asymmetry": 0.0, "isotope": "79Br", "quadrupole_coupling_size_MHz": 60.1, "highest_NQR_line_MHz": 30.1}}}, "ground_state": {"method": "r²SCAN", "program": "dft", "energy_above_hull_meV_per_atom": 18, "magnetic_order": "none"}, "notes_on_the_results": {"notes": ["By Löwdin's projections, Cu's d orbitals hold 9.60 electrons, and dxy + dx²−y² − (dxz + dyz)/2 − dz² is +0.34, with z along the axis of Vzz. These counts move charge from anions to cations, so they compare only between sites with like neighbours, and to about 0.03 electron. A positive imbalance makes Vzz more positive, but uneven p orbitals, which aren't counted, often outweigh it."]}, "run_times": {"this_property": ["r²SCAN single point with electric field gradients (6 atoms, 432 k-points): 7 s on 4 vCPUs (Intel Xeon).", "r²SCAN single point (6 atoms, 432 k-points): 12 s on 4 vCPUs (Intel Xeon).", "Together these used 76 vCPU-seconds."]}}